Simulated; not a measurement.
{"formula": "NbNiGe", "space_group": "I4/mmm", "property": "Bader charges", "method": {"name": "r²SCAN, with Bader's analysis of the density", "program": "our DFT code", "known_error": "In our tests on over 100 crystals, our DFT code's and VASP's mean charges of an element differed by 0.01 e in the median, and by about 0.3 e at most, in perchlorates, where our DFT code's match a calculation with all the electrons."}, "notes": ["A Bader charge is not an oxidation state: in a salt it's usually smaller, and in an alloy it also counts how the atoms share the space.", "Our own script averages the atoms' charges, and gives any maximum of the density on a bond between two like atoms of a non-metal or metalloid to those atoms.", "Electrons between the atoms, as in an electride, count as an atom's unless the density has a maximum there.", "The remaining notes are on the crystal's structure and ground state.", "r²SCAN can give a metal moments that are too large, or that the real one lacks, and can choose the wrong order."], "caution": "The crystal's structure or ground state is in some doubt; see the notes after the results.", "structure": {"cell": {"a": 3.633, "c": 12.97}, "sites": [["Nb", "4e", 0, 0, 0.1727], ["Ni", "4c", 0, 0.5, 0], ["Ge", "4e", 0, 0, 0.378]], "relaxed_in": "r²SCAN", "starting_structure": "a calculated one from the Alexandria database"}, "values": {"mean_charges_e": {"Nb": 1.05, "Ni": -0.27, "Ge": -0.78}, "mean_basin_volumes_Å3": {"Nb": 14.9, "Ni": 11.7, "Ge": 16.2}}, "ground_state": {"method": "r²SCAN", "program": "our DFT code", "energy_above_hull_meV_per_atom": 41, "magnetic_order": "antiferromagnetic"}, "notes_on_the_results": {"notes": ["The remaining notes are on the crystal's structure and ground state.", "The crystal lies 41 meV per atom above another structure of this formula, one from the Materials Project in space group Pnma."]}, "run_times": {"this_property": ["Our DFT code, r²SCAN single point with Bader charges (12 atoms, 512 k-points, spin-polarised): 42 s on 16 vCPUs (Intel Xeon)."]}}